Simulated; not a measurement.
{"formula": "AgSb2F12", "space_group": "P-1", "property": "Raman spectrum", "method": {"name": "harmonic modes at Γ, from force constants by displacements in r²SCAN+rVV10, and Raman tensors by perturbation theory in PBEsol, with Placzek's formula for a powder's areas at 532 nm and 300 K, off resonance", "program": "The DFT code, with our own scripts for the modes, their symmetries and their areas", "known_error": "In our tests on 11 magnets with a gap, ten of them with a U, half of 62 measured Raman lines were met within 1.2%, and nine in ten within 3.8%."}, "notes": ["Strongest means of largest area. Widths aren't calculated, and a narrow line may stand taller.", "At third order the DFT code takes a magnet only in a GGA without a U, whose gap is usually far too narrow, and the response may then be several times too large. So the lines' areas, the permittivity and any longitudinal frequency are unsettled, and nothing that rests on them counts as a value.", "Only a few kinds of bond are examined in naming a mode's motion, so it may also stretch others.", "Scattering by magnons is left out.", "The values leave out spin–orbit coupling.", "The remaining notes are on the crystal's structure and ground state.", "Without a U, the gap in r²SCAN+rVV10 of a compound with moments on an open d shell can be several times too narrow.", "r²SCAN+rVV10 can choose the wrong magnetic order, or give one to a crystal that really has none."], "caution": "Some of these results are doubtful; see the notes after them.", "structure": {"cell": {"a": 5.01, "b": 5.343, "c": 8.515, "alpha": 76.81, "beta": 89.74, "gamma": 68.05}, "sites": [["Ag", "1a", 0, 0, 0], ["Sb", "2i", 0.2392, 0.5262, 0.7273], ["F", "2i", 0.1507, 0.2515, 0.2742], ["F", "2i", 0.1736, 0.2762, 0.6274], ["F", "2i", 0.1991, 0.2896, 0.9352], ["F", "2i", 0.3068, 0.7428, 0.8704], ["F", "2i", 0.3091, 0.7527, 0.546], ["F", "2i", 0.3623, 0.6954, 0.2214]], "relaxed_in": "r²SCAN+rVV10", "starting_structure": "a measured one from the Crystallography Open Database"}, "values": {"lines_allowed_by_symmetry": 21, "strongest_line_cm-1": null, "strongest_line_percent_of_area": null, "strongest_line_efficiency_1e-9_per_cm_per_sr": null, "total_efficiency_1e-9_per_cm_per_sr": null, "lines": [{"frequency_cm-1": 61, "symmetry": "Ag", "area_percent_of_strongest": null, "kinetic_energy_and_motion": "F 55%, Sb 45%; shifts SbF₆ groups"}, {"frequency_cm-1": 71, "symmetry": "Ag", "area_percent_of_strongest": null, "kinetic_energy_and_motion": "Sb 52%, F 48%; shifts SbF₆ groups"}, {"frequency_cm-1": 86, "symmetry": "Ag", "area_percent_of_strongest": null, "kinetic_energy_and_motion": "F 53%, Sb 47%; shifts SbF₆ groups"}, {"frequency_cm-1": 102, "symmetry": "Ag", "area_percent_of_strongest": null, "kinetic_energy_and_motion": "F 96%; turns SbF₆ groups"}, {"frequency_cm-1": 116, "symmetry": "Ag", "area_percent_of_strongest": null, "kinetic_energy_and_motion": "F 95%; turns SbF₆ groups"}, {"frequency_cm-1": 155, "symmetry": "Ag", "area_percent_of_strongest": null, "kinetic_energy_and_motion": "F 92%; turns SbF₆ groups"}, {"frequency_cm-1": 178, "symmetry": "Ag", "area_percent_of_strongest": null, "kinetic_energy_and_motion": "F 98%; bends SbF₆ groups"}, {"frequency_cm-1": 189, "symmetry": "Ag", "area_percent_of_strongest": null, "kinetic_energy_and_motion": "F 99%; bends SbF₆ groups"}, {"frequency_cm-1": 204, "symmetry": "Ag", "area_percent_of_strongest": null, "kinetic_energy_and_motion": "F 90%; bends SbF₆ groups"}, {"frequency_cm-1": 242, "symmetry": "Ag", "area_percent_of_strongest": null, "kinetic_energy_and_motion": "F 73%, Sb 27%; bends SbF₆ groups"}, {"frequency_cm-1": 267, "symmetry": "Ag", "area_percent_of_strongest": null, "kinetic_energy_and_motion": "F 87%; bends SbF₆ groups"}, {"frequency_cm-1": 273, "symmetry": "Ag", "area_percent_of_strongest": null, "kinetic_energy_and_motion": "F 94%; bends SbF₆ groups"}, {"frequency_cm-1": 286, "symmetry": "Ag", "area_percent_of_strongest": null, "kinetic_energy_and_motion": "F 98%; bends SbF₆ groups"}, {"frequency_cm-1": 318, "symmetry": "Ag", "area_percent_of_strongest": null, "kinetic_energy_and_motion": "F 92%; bends SbF₆ groups"}, {"frequency_cm-1": 340, "symmetry": "Ag", "area_percent_of_strongest": null, "kinetic_energy_and_motion": "F 89%; bends SbF₆ groups"}, {"frequency_cm-1": 422, "symmetry": "Ag", "area_percent_of_strongest": null, "kinetic_energy_and_motion": "F 98%; stretches Sb–F antisymmetrically"}, {"frequency_cm-1": 524, "symmetry": "Ag", "area_percent_of_strongest": null, "kinetic_energy_and_motion": "F 97%; stretches Sb–F antisymmetrically"}, {"frequency_cm-1": 627, "symmetry": "Ag", "area_percent_of_strongest": null, "kinetic_energy_and_motion": "F 96%; stretches Sb–F"}, {"frequency_cm-1": 669, "symmetry": "Ag", "area_percent_of_strongest": null, "kinetic_energy_and_motion": "F 81%, Sb 19%; stretches Sb–F antisymmetrically"}, {"frequency_cm-1": 674, "symmetry": "Ag", "area_percent_of_strongest": null, "kinetic_energy_and_motion": "F 85%, Sb 15%; stretches Sb–F antisymmetrically"}, {"frequency_cm-1": 700, "symmetry": "Ag", "area_percent_of_strongest": null, "kinetic_energy_and_motion": "F 84%, Sb 16%; stretches Sb–F antisymmetrically"}], "optical_modes_by_where_symmetry_allows_them": {"Raman": "21Ag", "infrared": "21Au"}, "mean_electronic_permittivity_in_PBEsol": null}, "ground_state": {"method": "r²SCAN+rVV10", "program": "dft", "energy_above_hull_meV_per_atom": 0, "magnetic_order": "antiferromagnetic", "kind_of_order_is_decided_in_this_method": false}, "notes_on_the_results": {"notes": ["By the unsettled areas, the line of largest area, at 524 cm⁻¹ and of symmetry Ag, has an efficiency of 1288 × 10⁻⁹ per cm and steradian, and 27% of the area of all the lines. Together, they have 4769 × 10⁻⁹ per cm and steradian.", "In the vibration at 524 cm⁻¹, with the largest move of an atom taken as 0.1 Å, the first-order changes of length include −0.09 to +0.11 Å for Sb–F (1.85 to 1.98 Å long, and changing most at 1.97) and −0.08 to +0.07 Å for Ag–F (2.11 to 2.43 Å long, and changing most at 2.11).", "For the three strongest lines by the unsettled areas, the sites with at least 15% of the kinetic energy are: F4 (32%), F3 (32%) and F6 (24%) in the Ag line at 524 cm⁻¹; F6 (25%), F2 (24%), F4 (18%) and F5 (16%) in the Ag line at 116 cm⁻¹; F4 (42%), F1 (24%) and F6 (19%) in the Ag line at 178 cm⁻¹. An element's sites are numbered in the structure's order.", "The Raman tensors hadn't quite settled with the k-points and the real-space grids. The DFT code bounds their error by 19% of the largest entry, and a strength goes as their square.", "With a least direct gap of only 0.69 eV in PBEsol, the Raman strengths are rough, and in our test a gap of 1.2 eV gave ZnO the wrong strongest line. They grow fast as a gap narrows, so any error in the gap shows in them, and a laser of 2.33 eV that is near the real gap, or above it, gives other strengths, by resonance.", "A separate calculation of its harmonic spectrum, by frozen waves, found no imaginary mode at its own wavevectors.", "The remaining notes are on the crystal's structure and ground state.", "Its volume ends 7% smaller than in the measured structure from which it began. The calculation leaves out thermal and zero-point expansion.", "The magnetic order is undecided, since the lowest states are too close to rank with confidence.", "The gap depends on the order: in r²SCAN+rVV10 and on the same k-points, another state, with a net moment of 1.0 μB per formula unit, has a gap that is 0.10 eV narrower."]}, "run_times": {"this_property": ["r²SCAN+rVV10 finite-difference Γ-point phonons with their ground state (30 atoms, 60 k-points, spin-polarised): 1.8 h on 16 vCPUs (AMD EPYC).", "PBEsol single point, 2 runs (30 atoms, spin-polarised): 21 s (24 k-points) and 42 s (112 k-points) on 16 vCPUs (Intel Xeon).", "PBEsol DFPT Raman tensors and χ⁽²⁾ with their ground state (30 atoms, 36 k-points, 4×4×4 k-mesh for the field's response in a reduced basis, spin-polarised): 1.8 h on 16 vCPUs (Intel Xeon).", "PBEsol single point with band energies, 2 runs (30 atoms, 112 k-points, spin-polarised): 70 s (bands at 53 k-points) and 1.9 min (bands at 185 k-points) on 16 vCPUs (Intel Xeon).", "Together these used 59 vCPU-hours."]}}